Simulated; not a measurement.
{"material": "monolayer WSe₂ on Al(100)", "family": "contacts to monolayer semiconductors", "design": {"channel": "WSe2", "contact": "Al", "face": "(100)"}, "system": "monolayer WSe₂ on Al(100)", "channel": "WSe₂", "contact": "Al", "contact_structure": "fcc", "contact_face": "(100)", "method": "One unstrained sheet on a slab of the contact, relaxed in r²SCAN+rVV10 by our DFT code, with 0.1 eV of Gaussian smearing, from a structure that the learned potential PET-MAD had chosen and relaxed. The free sheet's HSE06 band edges, with spin–orbit shifts from r²SCAN in VASP, are placed by the electrostatic potential at the sheet's innermost atoms. The values are the cells' weighted mean.", "check_against_measurements": {"summary": "Against published spectra of 18 monolayers on clean conductors (such as those of Bruix et al.), hole barriers were 0.20 eV off (root mean square, and 0.64 at worst), and the change from one channel to another 0.13 eV off, while three monolayer transistors' electron barriers (Xing et al. and Liu et al.) were 0.16 to 0.63 eV under the calculated ones. The change from one contact to another is much less sure: in those spectra it was 0.23 eV off, no better than predicting no change (0.20), and in devices, mostly of thicker flakes that were calculated as one sheet, it was 0.34 eV off against 0.42, a gain that rests on one laboratory's series, with only 5 of 14 large calculated changes measured at half their size or more. One more measured contact gave no result, as its relaxation didn't settle. A later comparison, with one spectrum each of MoSSe, WSSe, PtTe₂, phosphorene, arsenene and PbI₂ (such as that of Sakano et al.), was worse: their hole barriers were 0.38 eV off (0.73 for phosphorene), and a change of channel 0.41 eV, against 0.73 for predicting none. Beyond those, only the dichalcogenides of Mo and W, PtSe₂, InSe and GaSe were compared. The other properties, the metallic compounds and most of the other contacts weren't.", "properties": {"electron barrier": {"bar": "missed, with an error of 0.23 eV in a change of contact in spectra, against 0.20 for predicting no change, though it met the bar in devices and, over all the spectra, for a change of channel", "least_change_taken_as_resolved": "0.45 eV"}, "hole barrier": {"bar": "missed, with an error of 0.23 eV in a change of contact in spectra, against 0.20 for predicting no change, though it met the bar in devices and, over all the spectra, for a change of channel", "least_change_taken_as_resolved": "0.45 eV"}}, "failed": {"a barrier's change between two contacts, against spectra": "an error in a change of 0.23 eV, against a bar of 0.40 and 0.20 for predicting no change, though it beat that against devices"}}, "limits": "This is an ideal, clean and static contact to an undoped sheet, unlike a metal that is evaporated straight onto one. The free sheet's edges are moved rigidly, which leaves out the contact's screening of the gap and the mixing of their states. Barriers read from transistors can be far lower. Only pure Fe, Co and Ni have spin, and no charge density wave is looked for. The sheet can shift one thin slab's work function by up to about 0.3 eV.", "definitions": "The electron barrier is the sheet's conduction edge less the Fermi level, and the hole barrier the Fermi level less its valence edge. The spacing is between the two facing planes of atoms. The work of separation parts the two without letting either relax.", "free_sheet": {"structure": "2H", "lattice_A": [3.299, 3.299], "ionisation_energy_eV": 5.229, "electron_affinity_eV": 3.48}, "values": {"electron_barrier_eV": 0.849, "hole_barrier_eV": 0.9, "work_function_of_slab_underside_eV": 4.372, "vacuum_level_change_on_adding_sheet_eV": -0.029, "rigid_work_of_separation_J_per_m2": 0.376, "spacing_between_outer_planes_A": 3.35}, "cells": [{"contact_thickness": "5 planes", "contact_strains": [0.0129, -0.0253], "area_A2": 47.12, "weight": 0.5, "values": {"electron_barrier_eV": 0.89, "hole_barrier_eV": 0.859, "work_function_of_slab_underside_eV": 4.407, "vacuum_level_change_on_adding_sheet_eV": -0.022, "rigid_work_of_separation_J_per_m2": 0.365, "spacing_between_outer_planes_A": 3.383}, "largest_force_eV_per_A": 0.007, "structure_from_learned_potential": {"cell_A": [[0.0, 5.714, 0.0], [-8.247, -2.857, 0.0], [0.0, 0.0, 28.602]], "symbols": ["W", "Se", "Se", "W", "Se", "Se", "W", "Se", "Se", "W", "Se", "Se", "W", "Se", "Se", "Al", "Al", "Al", "Al", "Al", "Al", "Al", "Al", "Al", "Al", "Al", "Al", "Al", "Al", "Al", "Al", "Al", "Al", "Al", "Al", "Al", "Al", "Al", "Al", "Al", "Al", "Al", "Al", "Al", "Al"], "positions_A": [[-6.601, 4.245, 19.931], [-6.6, 6.147, 21.6], [-6.597, 6.148, 18.277], [-3.303, 4.244, 19.932], [-3.301, 6.147, 21.601], [-3.297, 6.146, 18.275], [-4.951, 7.101, 19.932], [-4.952, 9.004, 21.601], [-4.953, 9.003, 18.275], [-0.003, 4.245, 19.933], [-0.003, 6.147, 21.602], [-0.001, 6.146, 18.274], [-1.652, 7.102, 19.931], [-1.653, 9.004, 21.6], [-1.653, 9.005, 18.277], [0.008, 0.001, 15.235], [-2.743, 0.009, 15.203], [-5.493, 0.012, 15.158], [0.006, 2.868, 15.138], [-2.742, 2.869, 15.16], [-5.49, 2.866, 15.206], [-6.872, 1.428, 13.146], [-1.374, 4.285, 13.146], [-4.124, 4.285, 13.146], [-6.872, -1.428, 13.146], [-1.374, 1.428, 13.146], [-4.124, 1.428, 13.146], [-5.498, 0.0, 11.102], [0.0, 2.857, 11.102], [-2.749, 2.857, 11.102], [-5.498, 2.857, 11.102], [0.0, 0.0, 11.102], [-2.749, 0.0, 11.102], [-4.124, -1.428, 9.045], [-6.872, -1.428, 9.045], [-1.374, 1.428, 9.045], [-4.124, 1.428, 9.045], [-6.872, 1.428, 9.045], [-1.374, 4.285, 9.045], [-2.749, 2.857, 7.0], [-5.498, 2.857, 7.0], [0.0, 0.0, 7.0], [-2.749, 0.0, 7.0], [-5.498, 0.0, 7.0], [0.0, 2.857, 7.0]]}, "structure_after_dft": {"cell_A": [[0.0, 5.714, 0.0], [-8.247, -2.857, 0.0], [0.0, 0.0, 28.602]], "symbols": ["W", "Se", "Se", "W", "Se", "Se", "W", "Se", "Se", "W", "Se", "Se", "W", "Se", "Se", "Al", "Al", "Al", "Al", "Al", "Al", "Al", "Al", "Al", "Al", "Al", "Al", "Al", "Al", "Al", "Al", "Al", "Al", "Al", "Al", "Al", "Al", "Al", "Al", "Al", "Al", "Al", "Al", "Al", "Al"], "positions_A": [[-6.601, 4.245, 20.137], [-6.601, 6.149, 21.804], [-6.6, 6.148, 18.469], [-3.302, 4.244, 20.138], [-3.302, 6.149, 21.803], [-3.301, 6.148, 18.469], [-4.952, 7.101, 20.138], [-4.952, 9.006, 21.803], [-4.953, 9.004, 18.469], [-0.004, 4.244, 20.138], [-0.004, 6.149, 21.803], [-0.004, 6.147, 18.47], [-1.653, 7.102, 20.137], [-1.653, 9.006, 21.804], [-1.654, 9.005, 18.469], [0.0, 0.002, 15.106], [-2.749, 0.001, 15.094], [-5.498, 0.004, 15.075], [-0.001, 2.863, 15.068], [-2.75, 2.862, 15.077], [-5.498, 2.859, 15.096], [-6.872, 1.428, 13.044], [-1.374, 4.285, 13.044], [-4.124, 4.285, 13.044], [-6.872, -1.428, 13.044], [-1.374, 1.428, 13.044], [-4.124, 1.428, 13.044], [-5.498, 0.0, 10.991], [0.0, 2.857, 10.991], [-2.749, 2.857, 10.991], [-5.498, 2.857, 10.991], [0.0, 0.0, 10.991], [-2.749, 0.0, 10.991], [-4.124, -1.428, 8.941], [-6.872, -1.428, 8.941], [-1.374, 1.428, 8.941], [-4.124, 1.428, 8.941], [-6.872, 1.428, 8.941], [-1.374, 4.285, 8.941], [-2.749, 2.857, 6.902], [-5.498, 2.857, 6.902], [0.0, 0.0, 6.902], [-2.749, 0.0, 6.902], [-5.498, 0.0, 6.902], [0.0, 2.857, 6.902]]}}, {"contact_thickness": "6 planes", "contact_strains": [0.0129, -0.0253], "area_A2": 47.12, "weight": 0.5, "values": {"electron_barrier_eV": 0.808, "hole_barrier_eV": 0.941, "work_function_of_slab_underside_eV": 4.338, "vacuum_level_change_on_adding_sheet_eV": -0.036, "rigid_work_of_separation_J_per_m2": 0.386, "spacing_between_outer_planes_A": 3.317}, "largest_force_eV_per_A": 0.006, "structure_from_learned_potential": {"cell_A": [[0.0, 5.714, 0.0], [-8.247, -2.857, 0.0], [0.0, 0.0, 30.6]], "symbols": ["W", "Se", "Se", "W", "Se", "Se", "W", "Se", "Se", "W", "Se", "Se", "W", "Se", "Se", "Al", "Al", "Al", "Al", "Al", "Al", "Al", "Al", "Al", "Al", "Al", "Al", "Al", "Al", "Al", "Al", "Al", "Al", "Al", "Al", "Al", "Al", "Al", "Al", "Al", "Al", "Al", "Al", "Al", "Al", "Al", "Al", "Al", "Al", "Al", "Al"], "positions_A": [[-6.6, 4.218, 21.929], [-6.599, 6.12, 23.598], [-6.596, 6.121, 20.275], [-3.302, 4.217, 21.931], [-3.299, 6.12, 23.599], [-3.296, 6.119, 20.274], [-4.949, 7.074, 21.93], [-4.951, 8.977, 23.599], [-4.952, 8.976, 20.273], [-0.002, 4.218, 21.931], [-0.002, 6.12, 23.6], [-0.0, 6.119, 20.273], [-1.651, 7.074, 21.929], [-1.651, 8.977, 23.598], [-1.652, 8.978, 20.275], [0.008, -0.0, 17.238], [-2.744, 0.009, 17.205], [-5.493, 0.011, 17.16], [0.006, 2.865, 17.139], [-2.74, 2.869, 17.163], [-5.488, 2.866, 17.208], [-6.872, 1.428, 15.15], [-1.374, 4.285, 15.15], [-4.124, 4.285, 15.15], [-6.872, -1.428, 15.15], [-1.374, 1.428, 15.15], [-4.124, 1.428, 15.15], [-5.498, 0.0, 13.123], [0.0, 2.857, 13.123], [-2.749, 2.857, 13.123], [-5.498, 2.857, 13.123], [0.0, 0.0, 13.123], [-2.749, 0.0, 13.123], [-4.124, -1.428, 11.079], [-6.872, -1.428, 11.079], [-1.374, 1.428, 11.079], [-4.124, 1.428, 11.079], [-6.872, 1.428, 11.079], [-1.374, 4.285, 11.079], [-2.749, 2.857, 9.043], [-5.498, 2.857, 9.043], [0.0, 0.0, 9.043], [-2.749, 0.0, 9.043], [-5.498, 0.0, 9.043], [0.0, 2.857, 9.043], [-1.374, 1.428, 7.0], [-4.124, 1.428, 7.0], [-6.872, 1.428, 7.0], [-1.374, 4.285, 7.0], [-4.124, -1.428, 7.0], [-6.872, -1.428, 7.0]]}, "structure_after_dft": {"cell_A": [[0.0, 5.714, 0.0], [-8.247, -2.857, 0.0], [0.0, 0.0, 30.6]], "symbols": ["W", "Se", "Se", "W", "Se", "Se", "W", "Se", "Se", "W", "Se", "Se", "W", "Se", "Se", "Al", "Al", "Al", "Al", "Al", "Al", "Al", "Al", "Al", "Al", "Al", "Al", "Al", "Al", "Al", "Al", "Al", "Al", "Al", "Al", "Al", "Al", "Al", "Al", "Al", "Al", "Al", "Al", "Al", "Al", "Al", "Al", "Al", "Al", "Al", "Al"], "positions_A": [[-6.599, 4.199, 22.096], [-6.599, 6.103, 23.763], [-6.598, 6.102, 20.427], [-3.3, 4.198, 22.097], [-3.3, 6.103, 23.762], [-3.299, 6.101, 20.428], [-4.95, 7.055, 22.097], [-4.95, 8.96, 23.762], [-4.951, 8.958, 20.428], [-0.001, 4.197, 22.098], [-0.001, 6.103, 23.761], [-0.001, 6.101, 20.428], [-1.651, 7.056, 22.096], [-1.651, 8.96, 23.763], [-1.651, 8.959, 20.427], [-0.001, 0.005, 17.134], [-2.75, 0.005, 17.12], [-5.499, 0.007, 17.098], [-0.001, 2.866, 17.089], [-2.75, 2.864, 17.099], [-5.498, 2.862, 17.121], [-6.872, 1.428, 15.073], [-1.374, 4.285, 15.073], [-4.124, 4.285, 15.073], [-6.872, -1.428, 15.073], [-1.374, 1.428, 15.073], [-4.124, 1.428, 15.073], [-5.498, 0.0, 13.033], [0.0, 2.857, 13.033], [-2.749, 2.857, 13.033], [-5.498, 2.857, 13.033], [0.0, 0.0, 13.033], [-2.749, 0.0, 13.033], [-4.124, -1.428, 11.021], [-6.872, -1.428, 11.021], [-1.374, 1.428, 11.021], [-4.124, 1.428, 11.021], [-6.872, 1.428, 11.021], [-1.374, 4.285, 11.021], [-2.749, 2.857, 8.985], [-5.498, 2.857, 8.985], [0.0, 0.0, 8.985], [-2.749, 0.0, 8.985], [-5.498, 0.0, 8.985], [0.0, 2.857, 8.985], [-1.374, 1.428, 6.952], [-4.124, 1.428, 6.952], [-6.872, 1.428, 6.952], [-1.374, 4.285, 6.952], [-4.124, -1.428, 6.952], [-6.872, -1.428, 6.952]]}}], "run_times": ["starting structure from the learned potential PET-MAD, 2 runs (45 to 51 atoms): 23 to 38 s each on 16 vCPUs (AMD EPYC, Intel Xeon).", "r²SCAN+rVV10 relaxation in our DFT code, 2 runs (45 to 51 atoms): 82 to 104 s each on 16 vCPUs (AMD EPYC).", "r²SCAN+rVV10 single point in our DFT code, 2 runs (45 to 51 atoms): 63 to 79 s each on 16 vCPUs (AMD EPYC).", "r²SCAN+rVV10 single points on the whole and its two parts in our DFT code, 2 runs (45 to 51 atoms): 29 to 47 s each on 16 vCPUs (AMD EPYC)."]}